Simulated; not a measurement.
{"formula": "ThAu2", "space_group": "P6/mmm", "property": "Mössbauer parameters", "of": {"nucleus": "197Au"}, "method": {"name": "r²SCAN", "program": "dft", "known_error": "Those of linear gold(I) were 11 to 38% too small, and those of square-planar gold(III) up to 1.9 mm/s off, most of all where the measured one is near zero."}, "notes": ["Spin–orbit coupling is left out, which can move the gradients at and beside Th and Au. In our tests it moved some heavy elements' by next to nothing, and Bi's in Bi₂Se₃ by over half.", "The line was fitted to shifts from −1.47 to +2.45 mm/s, so one outside that range may be further off."], "structure": {"cell": {"a": 4.78, "c": 3.449}, "sites": [["Th", "1a", 0, 0, 0], ["Au", "2d", "1/3", "2/3", 0.5]], "relaxed_in": "r²SCAN", "starting_structure": "a measured one from the Crystallography Open Database"}, "values": {"sites": {"Au": {"isomer_shift_mm_per_s": null, "quadrupole_splitting_mm_per_s": 4.57, "Vzz_1e21_V_per_m2": 43.1, "asymmetry": 0, "Vzz_axis": "along c"}}}, "ground_state": {"method": "r²SCAN", "program": "dft", "energy_above_hull_meV_per_atom": 0, "magnetic_order": "none"}, "notes_on_the_results": {"notes": ["The parameters are for atoms at rest. Velocities are for the γ ray of 77.3 keV. The splitting has the sign of eQVzz, for the ground level's tabulated quadrupole moment Q of +547 mb (Stone, IAEA, INDC(NDS)-0833, 2021).", "At Au the isomer shift comes out as +4.76 mm/s.", "By Löwdin's projections in the DFT code, Au's d orbitals hold 9.57 electrons, and dxy + dx²−y² − (dxz + dyz)/2 − dz² is −0.04, with z along the axis of Vzz. These counts move charge from anions to cations, so they compare only between sites with like neighbours, and to about 0.03 electron. A positive imbalance makes Vzz more positive, but uneven p orbitals, which aren't counted, often outweigh it.", "The isomer shift is against a source in Pt, from the density at the nucleus by a straight line that is fitted to the measured shifts of 12 sites. It misses those by nearly a fifth of their range, so the shift isn't given as a value."]}, "run_times": {"this_property": ["r²SCAN single point with electric field gradients (3 atoms, 18,432 k-points): 86 s on 4 vCPUs (Intel Xeon).", "r²SCAN single point with electric field gradients on a coarser k-mesh as a check (3 atoms, 6,936 k-points): 34 s on 4 vCPUs (Intel Xeon).", "r²SCAN single point (3 atoms, 3,724 k-points, spin-polarised): 49 s on 4 vCPUs (AMD EPYC).", "Together these used 11 vCPU-minutes."]}}